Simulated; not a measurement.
{"formula": "W2C", "space_group": "Pnnm", "property": "relaxed structure and formation energy", "method": {"name": "r²SCAN", "program": "our DFT code", "known_error": "On alloys and other crystals with few anions or none in our tests, it missed measured formation enthalpies by 0.05 eV per atom and volumes by 1.5% on average. Its competing phases and elements may have used any of our builds. Put on one zero, their energies agreed within 0.13 meV per atom in nine of ten, but about one magnetic run in fifty ended in another state."}, "notes": ["A learned potential took the relaxation's first steps, and DFT finished it. No distortion of lower symmetry was looked for, except any that an order of spins or orbitals brings, so the crystal may be unstable against one.", "The values with spin–orbit coupling rest on a further run, with no atom moved. All the others leave it out. In our tests on six compounds, our DFT code and VASP differed by 0.01 eV per atom on average in the coupling's effect on the formation energy.", "The hull is built from a list of measured and predicted phases of these elements, in the same method. Most of those were relaxed by a learned potential and then loosely by DFT, which in a few left the potential's cell as it was.", "In our tests the cohesive energies of 22 transition metals missed by 0.4 eV per atom on average, and a compound carries its elements' errors in proportion.", "The states at the Fermi level are averaged over about 0.1 eV.", "The formation energy is relative to bcc W and graphite.", "The relaxed crystal is itself among the listed phases, one from the Materials Project."], "structure": {"cell": {"a": 4.682, "b": 5.272, "c": 3.021}, "sites": [["W", "4g", 0.2405, 0.3414, 0], ["C", "2a", 0, 0, 0]], "relaxed_in": "r²SCAN", "before_relaxation": {"source": "a calculated one from the Open Quantum Materials Database", "space_group": "Pnnm", "cell": {"a": 4.725, "b": 5.277, "c": 3.04}, "sites": [["W", "4g", 0.2404, 0.3424, 0], ["C", "2a", 0, 0, 0]]}}, "values": {"formation_energy_eV_per_atom": -0.002, "energy_above_hull_meV_per_atom": 116, "cohesive_energy_eV_per_atom": 7.85, "band_gap_eV": 0.0, "states_at_fermi_level_per_eV_per_atom": 0.47, "unenhanced_sommerfeld_coefficient_mJ_per_K2_per_mol_of_atoms": 1.11, "density_g_per_cm3": 16.91, "volume_Å3_per_atom": 12.43, "magnetic_order": "none", "formation_energy_with_spin_orbit_eV_per_atom": 0.022, "band_gap_with_spin_orbit_eV": 0.0, "states_at_fermi_level_with_spin_orbit_per_eV_per_atom": 0.47, "dimensions_of_bonding": 3, "is_polar": false, "nearest_neighbours_Å": {"W–C": 2.11}, "neighbours": {"W": "3 C (2 at 2.11 and 1 at 2.12 Å) and 12 W at 2.81 to 3.04 Å", "C": "6 W (4 at 2.11 and 2 at 2.12 Å) [CW₆ octahedron]"}, "lowest_mixture_of_other_formulas": [{"formula": "WC", "space_group": "P-6m2", "share_of_atoms": 0.667, "formation_energy_eV_per_atom": -0.177, "structure_is_from": "the Materials Project"}, {"formula": "W", "share_of_atoms": 0.333}], "energy_above_that_mixture_meV_per_atom": 116}, "measured": ["Measured on W2C (hexagonal): band gap 0 eV (a metal, no gap).", "Measured on W2C (orthorhombic, Pbcn): band gap 0 eV (metallic, no gap).", "Measured on W2C (hexagonal): cohesive energy 8.44 eV per atom (atomization energy from thermochemical data at 298 K).", "Measured on W2C (hexagonal close-packed, P63/mmc): density 17.2 g/cm³ (directly measured density).", "Measured on W2C (hexagonal): density 17.34 g/cm³ (theoretical).", "Measured on W2C (phase not stated): density 17.15 g/cm³ (given as specific gravity).", "Measured on W2C (phase not stated): formation enthalpy -6.3 kcal/mol (298 K, combustion calorimetry).", "Measured on W2C (phase not stated): formation enthalpy -26.359 kJ/mol (298 K)."], "notes_on_the_results": {"notes": ["Through its 3 C, W shares an edge with 1 W, and corners with 13 W (W–C–W 88 to 180°).", "Another structure of this formula, one from the Materials Project in space group Pbcn, lies 6 meV per atom below the crystal. That structure has a formation energy of −0.007 eV per atom and 12.4 Å³ per atom, and is listed with 12 atoms in its primitive cell. On its own mesh of k-points, that structure's gap is zero in r²SCAN. The Materials Project or the COD lists a sample in that space group.", "No lower state came from starting with parallel spins."]}, "run_times": {"relaxation_and_ground_state": ["The learned potential PET-MAD, first guess at the structure, which DFT may not use (6 atoms): 12 s on 4 vCPUs (AMD EPYC).", "Our DFT code, r²SCAN single point, 5 runs (6 atoms): from 4 s (432 k-points, light settings) to 7 s (432 k-points, spin-polarised, light settings) on 4 vCPUs (AMD EPYC), summing to 28 s.", "Our DFT code, r²SCAN relaxation (6 atoms, 504 k-points, 7 steps): 7 s on 4 vCPUs (AMD EPYC).", "Our DFT code, r²SCAN relaxation (6 atoms, 1,152 k-points, 5 steps): 5 s on 16 vCPUs (AMD EPYC).", "Our DFT code, r²SCAN single point with band energies (6 atoms, 588 k-points, bands at 470 k-points): 5 s on 16 vCPUs (AMD EPYC).", "Our DFT code, r²SCAN single point with density of states (6 atoms, 256 k-points, 2,048-point k-mesh for the density of states): 6 s on 4 vCPUs (AMD EPYC).", "Our DFT code, r²SCAN+SOC single point with density of states (6 atoms, 256 k-points, 2,048-point k-mesh for the density of states): 9 s on 16 vCPUs (AMD EPYC).", "Together these used 8.6 vCPU-minutes."]}}